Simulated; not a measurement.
{"formula": "Ac2GeBr2", "space_group": "P-3m1", "property": "band gap", "method": {"name": "HSE06, without phonons or spin–orbit coupling, but for the values that name the coupling", "program": "dft", "known_error": "In our tests on 27 semiconductors to which it gave under 1 eV, HSE06 missed the measured gap by 0.2 eV on average."}, "notes": ["The change that spin–orbit coupling makes to the gap is from HSE06 made self-consistent with it.", "In our tests on 16 gaps under 4 eV, HSE06 with the coupling was 0.2 eV narrower than measured on average, and it can be 1 eV narrower in an ionic crystal."], "values": {"band_gap_eV": 0.9, "gap_type": "indirect", "valence_top_at": "Γ", "conduction_bottom_at": "M", "least_direct_gap_eV": 0.93, "least_direct_gap_at": "M", "band_gap_with_spin_orbit_eV": 0.83, "gap_type_with_spin_orbit": "indirect, but nearly direct", "least_direct_gap_with_spin_orbit_eV": 0.86}, "structure": {"cell": {"a": 4.63, "c": 9.725}, "sites": [["Ac", "2d", "1/3", "2/3", 0.1788], ["Ge", "1a", 0, 0, 0], ["Br", "2d", "1/3", "2/3", 0.6399]], "relaxed_in": "r²SCAN+rVV10", "starting_structure": "a calculated one from the Alexandria database"}, "ground_state": {"method": "r²SCAN+rVV10", "program": "dft", "energy_above_hull_meV_per_atom": 0, "band_gap_eV": 0.7, "band_gap_with_spin_orbit_eV": 0.64, "magnetic_order": "none"}, "notes_on_the_results": {"notes": ["The remaining notes are on the crystal's structure and ground state.", "The crystal's relaxation began in space group C2/m with 5 atoms in the primitive cell, and ended within 0.03 Å of the higher symmetry of space group P-3m1."]}, "run_times": {"this_property": ["HSE06 single point with band energies, 2 runs (5 atoms): 19 s (24 k-points, bands at 2 k-points) and 54 s (108 k-points, bands at 4 k-points) on 16 vCPUs (Intel Xeon).", "HSE06+SOC single point with band energies (5 atoms, 24 k-points, bands at 2 k-points): 5.3 min on 32 vCPUs (Intel Xeon).", "Together these used 3.2 vCPU-hours."]}}